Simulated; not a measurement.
{"formula": "SrYbH2Cl2", "space_group": "P4mm", "property": "orbital make-up of the electronic states", "method": {"name": "r²SCAN, with Löwdin's projections of the states", "program": "our DFT code", "known_error": "In our tests on 61 crystals, our DFT code and VASP agreed within 0.05 eV on a centre and 1 point on a share nine times in ten, but another choice of orbitals often changes a share by 10 to 60% of itself, and typically moves a centre by 0.1 eV, or by 0.3 for an early metal's d and 0.7 for a metal's p."}, "notes": ["Our DFT code projects the states on free atoms' orbitals, made orthogonal by Löwdin's method, and our own script averages over energy, so counts and shares are approximate.", "A shell's centre is the mean energy of the middle 80% of its filled states, over all its element's atoms, and its marks are the means around their 10% and 90% points. Its count includes its share of the bonds, so a formally empty shell has one too.", "Energies are from the valence-band top, and states are counted down to −12 eV, or −17 for Yb 5d and Cl 3p. A shell may have gaps between its marks, so its centre is a mean and needn't be a level. Weight in a distant band can pull a mark far out, and the centre too.", "The shares of the highest filled and the lowest empty state are means over any states that are degenerate with them. Those within 0.3 eV can differ, since a flatter band nearby can outweigh that state.", "The rest of the states lies in shells that aren't named, such as most elements' outer s, or in no orbital, as between the atoms. Most metals' empty p shells aren't projected on, so their neighbours' counts and shares take in part of that weight.", "The empty d shell of Sr is projected on for the shares, and not for the counts.", "The d shells of Sr and Yb are wide enough to take in part of the neighbours' states, so their weight in the filled states can be too high.", "These states are calculated without spin–orbit coupling, which would split Yb 4f, and could mix or swap the make-up of the band edges.", "The remaining notes are on the crystal's structure and ground state.", "r²SCAN binds trivalent Yb too weakly, by about 0.6 eV for each Yb atom beyond its usual error, and divalent YbCl₂ by 0.4, in our tests against measurement.", "r²SCAN puts ytterbium's filled 4f states too high, so the real gap may be much wider than r²SCAN's.", "The ground state's two gaps alone don't show whether spin–orbit coupling has inverted the bands.", "With spin–orbit coupling a gap in r²SCAN is usually too narrow, unless the bands are inverted, so it needn't be nearer the real one than the gap without."], "values": {"filled_shells": {"Yb 5d": {"electrons_per_atom": 1.2, "centre_eV": -5.43, "lower_mark_eV": -7.5, "upper_mark_eV": -3.6}, "Yb 4f": {"electrons_per_atom": 13.9, "centre_eV": -0.05, "lower_mark_eV": -0.1, "upper_mark_eV": 0.0}, "H 1s": {"electrons_per_atom": 1.4, "centre_eV": -4.61, "lower_mark_eV": -6.6, "upper_mark_eV": -4.1}, "Cl 3p": {"electrons_per_atom": 5.5, "centre_eV": -6.41, "lower_mark_eV": -7.5, "upper_mark_eV": -5.3}}, "shares_within_0.3_eV_of_the_valence_band_top_percent": {"Yb 4f": 99}, "shares_within_0.3_eV_of_the_conduction_band_bottom_percent": {"Sr 4d": 50, "Yb 5d": 31, "Yb 4f": 4, "Cl 3p": 1, "the rest": 13}, "shares_of_the_highest_filled_state_percent": {"Yb 4f": 98, "Cl 3p": 1, "Sr 4d": 1}, "shares_of_the_lowest_empty_state_percent": {"Sr 4d": 56, "Yb 5d": 32, "Yb 4f": 7, "the rest": 5}}, "structure": {"cell": {"a": 3.939, "c": 6.896}, "sites": [["Sr", "1a", 0, 0, 0], ["Yb", "1b", 0.5, 0.5, 0.3983], ["H", "2c", 0.5, 0, 0.212], ["Cl", "1a", 0, 0, 0.5436], ["Cl", "1b", 0.5, 0.5, 0.8376]], "relaxed_in": "r²SCAN", "starting_structure": "a calculated one from the Open Quantum Materials Database"}, "ground_state": {"method": "r²SCAN", "program": "our DFT code", "energy_above_hull_meV_per_atom": 44, "magnetic_order": "none"}, "run_times": {"this_property": ["Our DFT code, r²SCAN single point with density of states, 2 runs (6 atoms, 320 k-points, 1,568-point k-mesh for the density of states): 35 to 50 s each on 4 vCPUs (Intel Xeon).", "Of these, the runs added for the analysis of the shells (methods run: r²SCAN) used 2.3 vCPU-minutes.", "Of these, the runs added for the analysis of the band edges (methods run: r²SCAN) used 3.3 vCPU-minutes.", "A calculation may also rest on runs that weren't added for it."]}}